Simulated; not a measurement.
{"formula": "La4BiPSe2", "space_group": "P2/m", "property": "relaxed structure and formation energy", "method": {"name": "r²SCAN+rVV10", "program": "dft"}, "notes": ["A learned potential took the relaxation's first steps, and DFT finished it. No distortion of lower symmetry was looked for, except any that an order of spins or orbitals brings, so the crystal may be unstable against one.", "The values with spin–orbit coupling rest on a further run, with no atom moved. All the others leave it out.", "The hull is built from a list of measured and predicted phases of these elements, in the same method. Most of those were relaxed by a learned potential and then loosely by DFT, which in a few left the potential's cell as it was.", "Without spin–orbit coupling, which lowers free atoms of Tl, Pb, Bi and Po, the cohesive energy is too high.", "The states at the Fermi level are averaged over about 0.1 eV.", "A label such as La1 counts that element's sites, in the structure's order.", "The formation energy is relative to double hcp La, rhombohedral Bi, black P (measured enthalpies usually start from red P or else from white P, which lies higher) and trigonal Se.", "Our list of phases has no other structure of this formula, so none was compared."], "structure": {"cell": {"a": 7.569, "b": 4.389, "c": 7.672, "beta": 109.41}, "sites": [["La", "2m", 0.2432, 0, 0.7329], ["La", "2n", 0.2546, 0.5, 0.2677], ["Bi", "1a", 0, 0, 0], ["P", "1f", 0, 0.5, 0.5], ["Se", "1e", 0.5, 0.5, 0], ["Se", "1g", 0.5, 0, 0.5]], "relaxed_in": "r²SCAN+rVV10", "before_relaxation": {"source": "a calculated one from the Alexandria database", "space_group": "P2/m", "cell": {"a": 7.585, "b": 4.403, "c": 7.717, "beta": 109.43}, "sites": [["La", "2m", 0.243, 0, 0.7318], ["La", "2n", 0.2549, 0.5, 0.2698], ["Bi", "1a", 0, 0, 0], ["P", "1f", 0, 0.5, 0.5], ["Se", "1e", 0.5, 0.5, 0], ["Se", "1g", 0.5, 0, 0.5]]}}, "values": {"formation_energy_eV_per_atom": -1.913, "energy_above_hull_meV_per_atom": 53, "cohesive_energy_eV_per_atom": 5.47, "band_gap_eV": 0.0, "states_at_fermi_level_per_eV_per_atom": 0.43, "unenhanced_sommerfeld_coefficient_mJ_per_K2_per_mol_of_atoms": 1.02, "density_g_per_cm3": 6.59, "volume_Å3_per_atom": 30.05, "magnetic_order": "none", "formation_energy_with_spin_orbit_eV_per_atom": -1.911, "band_gap_with_spin_orbit_eV": 0.0, "states_at_fermi_level_with_spin_orbit_per_eV_per_atom": 0.43, "dimensions_of_bonding": 3, "is_polar": false, "nearest_neighbours_Å": {"La–P": 3.03, "La–Se": 3.04, "La–Bi": 3.18}, "neighbours": {"La1": "2 P at 3.04 Å, 3 Se (1 at 3.05 and 2 at 3.19 Å) and 1 Bi at 3.18 Å", "La2": "1 P at 3.03 Å, 3 Se (2 at 3.04 and 1 at 3.19 Å) and 2 Bi at 3.18 Å [LaPSe₃, with angles of 90, 92 and 176°]", "Bi": "6 La at 3.18 Å [octahedron, angles 87 to 93°]", "P": "6 La (2 at 3.03 and 4 at 3.04 Å)", "Se1": "6 La at 3.19 Å", "Se2": "6 La (4 at 3.04 and 2 at 3.05 Å)"}, "lowest_mixture_of_other_formulas": [{"formula": "La3PSe2", "space_group": "C2/m", "share_of_atoms": 0.75, "formation_energy_eV_per_atom": -2.187, "structure_is_by_analogy": true}, {"formula": "LaBi", "space_group": "Fm-3m", "share_of_atoms": 0.25, "formation_energy_eV_per_atom": -1.305, "structure_is_from": "the Materials Project"}], "energy_above_that_mixture_meV_per_atom": 53}, "notes_on_the_results": {"notes": ["Through its 2 P and 3 Se, La1 shares edges with 8 La, and corners with 9 La (La–P/Se–La 92 to 180°). Through its 1 P and 3 Se, La2 shares edges with 5 La, and corners with 10 La (La–P/Se–La 92 to 180°). That count leaves out Bi.", "No lower state came from starting with parallel spins."], "on_the_method": {"known_error": "On compounds with a large volume per atom in our tests, it missed measured formation enthalpies by 0.06 eV per atom and volumes by 1.7% on average. Its competing phases and elements may have used any of our builds. Put on one zero, their energies agreed within 0.13 meV per atom in nine of ten, but about one magnetic run in fifty ended in another state."}}, "run_times": {"relaxation_and_ground_state": ["The learned potential PET-MAD, first guess at the structure, which DFT may not use (8 atoms): 11 s on 4 vCPUs (AMD EPYC).", "r²SCAN+rVV10 single point, 2 runs (8 atoms): 23 s (128 k-points, light settings) and 38 s (36 k-points, spin-polarised) on 4 vCPUs (Intel Xeon).", "r²SCAN+rVV10 single point, 3 runs (8 atoms): from 5 s (128 k-points, spin-polarised, light settings) to 28 s (384 k-points) on 16 vCPUs, summing to 47 s.", "r²SCAN+rVV10 relaxation, 2 runs (8 atoms, 4 steps): 24 s (144 k-points) and 25 s (384 k-points) on 16 vCPUs (Intel Xeon).", "r²SCAN+rVV10 single point with band energies (8 atoms, 200 k-points, bands at 269 k-points): 22 s on 16 vCPUs (Intel Xeon).", "r²SCAN+rVV10 single point with density of states (8 atoms, 80 k-points, 640-point k-mesh for the density of states): 15 s on 16 vCPUs (Intel Xeon).", "r²SCAN+rVV10+SOC single point with density of states (8 atoms, 80 k-points, 640-point k-mesh for the density of states): 73 s on 16 vCPUs (Intel Xeon).", "Together these used 60 vCPU-minutes."]}}